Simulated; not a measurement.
{"formula": "Ba3NF3", "space_group": "P2_1/m", "property": "point defect", "of": {"defect": "F vacancy", "site": ["F", "2e", 0.6478, 0.25, 0.6053]}, "method": {"name": "r²SCAN supercell at one k-point, searched from several starting structures in PBEsol, corrected for its size, and set against HSE06's band edges", "program": "VASP 6.6.1, with our DFT code for the band edges and the permittivity, and pydefect 0.10.1 for the correction", "known_error": "Seven anion vacancies' levels were 0.6 eV from measured ones on average; formation energies were 0.5 eV off for Schottky and Frenkel pairs, nearly all in halides, and a like calculation of neutral oxygen vacancies was 0.8 eV off."}, "notes": ["The remaining notes are on the crystal's structure and ground state.", "The gap in r²SCAN is typically 20 to 30% too narrow, by our tests."], "caution": "Some of these results are doubtful; see the notes after them.", "values": {"host_band_gap_eV": 2.27, "stable_charges": [1, 0], "further_charges_may_be_stable": true, "transition_levels": [{"charges": "+1/0", "above_valence_band_eV": 1.32, "below_conduction_band_eV": 0.96}], "formation_energy_with_fermi_level_at_valence_band_top_eV": {"+1": -0.9, "0": 0.42, "-1": 3.24}, "formation_energy_with_fermi_level_in_mid_gap_eV": 0.24, "growth_for_these_energies": {"chemical_potentials_from_elements_at_0_K_eV": {"F": -6.02}, "in_equilibrium_with": ["the phases into which the crystal would decompose, in its place", "solid BaF₂ from the Materials Project", "solid Ba₂NF from the Materials Project", "solid Ba₁₂N₇ from our own calculations"]}, "unpaired_electrons": {"+1": 0, "0": 1}, "capture_of_a_carrier": {"charge_before": 0, "captures": "hole", "zero_phonon_line_eV": 1.32, "relaxation_energy_eV": 0.59, "mean_phonon_energy_meV": 29, "huang_rhys_factor": 20.0, "classical_barrier_to_nonradiative_capture_eV": 0.23, "emission_peak_if_radiative_eV": 0.73, "emission_width_at_300_K_eV": 0.43}}, "structure": {"cell": {"a": 7.602, "b": 4.052, "c": 10.602, "beta": 102.14}, "sites": [["Ba", "2e", 0.0831, 0.25, 0.3677], ["Ba", "2e", 0.2247, 0.25, 0.9244], ["Ba", "2e", 0.5933, 0.25, 0.3453], ["N", "2e", 0.1675, 0.25, 0.657], ["F", "2e", 0.0103, 0.25, 0.108], ["F", "2e", 0.5544, 0.25, 0.0977], ["F", "2e", 0.6478, 0.25, 0.6053]], "relaxed_in": "r²SCAN", "starting_structure": "a calculated one from the Alexandria database"}, "ground_state": {"method": "r²SCAN", "program": "our DFT code", "energy_above_hull_meV_per_atom": 41, "magnetic_order": "none"}, "notes_on_the_results": {"notes": ["Charges from +1 to −1 were calculated, in a supercell of 56 atoms whose images lie 11.1 Å apart. There, at one mean-value k-point, away from Γ, VASP relaxed seven defect structures with PBEsol, and then, with r²SCAN, the best at each charge that the defect held. A relaxation stops, often at its first step in the second functional, once it is predicted to gain under 4 meV more in the first or 8 meV in the second, and that gain is counted. One that runs out of steps may have up to 50 meV left. The size correction (after Kumagai and Oba) uses a static permittivity of 14 to 37 by axis. Of three sites it is on the one that is lowest at a charge of +1, by 0.01 and 0.13 eV in PBEsol. Its other charges were started only there, and on another site its levels may differ.", "Aligned by the mean electrostatic potential, HSE06's valence-band top lies 0.49 eV below r²SCAN's, and its conduction-band bottom 0.25 eV above r²SCAN's, whose gap is 1.53 eV with the supercell's settings. Unless it is said below, a deep level stays put while those edges move, so its depth changes by that edge's shift.", "At a charge of +1, its 5 nearest Ba (at first 2.70 to 2.85 Å away) move about 0.1 Å outwards. At a charge of 0, with one unpaired electron and 88% of the atoms' spin on two N and five Ba, its 5 nearest Ba (at first 2.70 to 2.85 Å away) move about 0.05 Å outwards.", "By these energies the crystal can't form from F₂ and N₂ at 1000 K and 1 bar (−1.09 eV for F and −1.03 eV for N), so, of the growths that its competing phases allow, the one that needs the least of those gases is taken, whether or not it is the best. These energies put the crystal 41 meV per atom above its competing phases of other formulas, so it is taken as level with them, which narrows the chemical potentials' range or fixes them.", "At a charge of 0 the defect can capture a hole from the valence-band top, which frees 1.32 eV. The atoms then move, by 2.8 amu^½ Å in mass-weighted distance, and give 0.59 eV to phonons, so the emission peaks at 0.73 eV. Of that relaxation, 0.36 eV is the correction for the cell's size, mostly for the ions' polarisation beyond it. The motion and its forces are only those within the cell. By the forces that set off that motion, the phonons' mean energy is 29 meV, and so the Huang–Rhys factor is 20. That makes the band 0.31 eV wide at half its height in the cold, and 0.43 eV at 300 K. The two states' parabolas cross 0.23 eV up, which is the classical barrier to capture without light. Any error in HSE06's gap passes into these energies. Stiff modes rule the phonons' mean energy, so the Huang–Rhys factor is a lower bound. The hole is taken from its band's edge, though by this method it first traps itself in this crystal, by 0.48 eV, which would lower the zero-phonon line by as much. In our tests in GaN, this method's emission peaks were 0.15 to 0.9 eV too low.", "A separate search, for the crystal's doping limits, found this defect lower, with a formation energy at the valence-band top of 2.54 eV at a charge of −1, though perhaps on another site. So a stable charge or a level may be missing or wrong here.", "With the Fermi level less than 0.90 eV above the valence-band top its energy is below zero, so it would form until it had pushed the Fermi level back.", "At a charge of −1, where it isn't stable, the last carriers may be the band's own, which only so small a cell holds near the defect."]}, "run_times": {"this_property": ["Our DFT code, r²SCAN single point (14 atoms, 30 k-points): 10 s on 4 vCPUs (Intel Xeon).", "Our DFT code, HSE06 single point with band energies (14 atoms, 30 k-points, bands at 5 k-points): 84 s on 16 vCPUs (AMD EPYC).", "Our DFT code, r²SCAN single point with band energies (14 atoms, 70 k-points, bands at 4 k-points): 17 s on 4 vCPUs (Intel Xeon).", "Our DFT code, r²SCAN DFPT Γ-point phonons, permittivity and Born charges with their ground state (14 atoms, 48 k-points, further k-points of its own for the field's response): 52 s on 16 vCPUs (AMD EPYC).", "pydefect, finite-size charge corrections, 9 runs: 2 to 4 s each on 4 vCPUs, summing to 23 s.", "Its runs, timed or not, include those on the perfect crystal, and any on an element, but not those behind its hull of competing phases."]}}